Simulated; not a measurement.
{"formula": "SrZn2Ga", "space_group": "Amm2", "property": "Bader charges", "method": {"name": "r²SCAN, with Bader's analysis of the density", "program": "our DFT code", "known_error": "In our tests on over 100 crystals, our DFT code's and VASP's mean charges of an element differed by 0.01 e in the median, and by about 0.3 e at most, in perchlorates, where our DFT code's match a calculation with all the electrons."}, "notes": ["A Bader charge is not an oxidation state: in a salt it's usually smaller, and in an alloy it also counts how the atoms share the space.", "Our own script averages the atoms' charges, and gives any maximum of the density on a bond between two like atoms of a non-metal or metalloid to those atoms.", "Electrons between the atoms, as in an electride, count as an atom's unless the density has a maximum there."], "structure": {"cell": {"a": 7.137, "b": 4.176, "c": 11.686}, "sites": [["Sr", "2a", 0, 0, 0], ["Sr", "2b", 0.5, 0, 0.1051], ["Zn", "2a", 0, 0, 0.2782], ["Zn", "2b", 0.5, 0, 0.8202], ["Zn", "4c", 0.1838, 0, 0.7216], ["Ga", "4c", 0.3135, 0, 0.3911]], "relaxed_in": "r²SCAN", "starting_structure": "a calculated one from the Alexandria database"}, "values": {"mean_charges_e": {"Sr": 1.34, "Zn": -0.4, "Ga": -0.54}, "mean_basin_volumes_Å3": {"Sr": 20.6, "Zn": 20.6, "Ga": 25.2}}, "ground_state": {"method": "r²SCAN", "program": "our DFT code", "energy_above_hull_meV_per_atom": 74, "magnetic_order": "none"}, "run_times": {"this_property": ["Our DFT code, r²SCAN single point with Bader charges (8 atoms, 540 k-points): 63 s on 4 vCPUs (Intel Xeon)."]}}